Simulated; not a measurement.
{"formula": "Fe3Rh4Ge", "space_group": "P4/mmm", "property": "magnetic moments under pressure", "method": {"name": "r²SCAN, from cells of slightly less and more volume with the shape and atoms relaxed, at 0 K", "program": "dft", "known_error": "In our tests of r²SCAN on three strongly magnetic metals, the net moment's fall with pressure was within 12% of the measured one in two of them, but three times too small in YFe₂, and in 29 crystals whose d ln m/d ln V was 1 or more, another meta-GGA found no magnetic order in half, and typically differed by a factor of two in the rest."}, "notes": ["The remaining notes are on the crystal's structure and ground state.", "r²SCAN puts the magnetic metals Cr, Fe and Co too low in energy beside many of their compounds, so one that has been made can seem unstable, most of all where that element is among its competing phases.", "r²SCAN can give a metal moments that are too large, or that the real one lacks, and can choose the wrong order."], "caution": "The crystal's structure or ground state is in some doubt; see the notes after the results.", "structure": {"cell": {"a": 4.051, "c": 6.499}, "sites": [["Fe", "1a", 0, 0, 0], ["Fe", "1b", 0, 0, 0.5], ["Fe", "1c", 0.5, 0.5, 0], ["Rh", "4i", 0, 0.5, 0.2545], ["Ge", "1d", 0.5, 0.5, 0.5]], "relaxed_in": "r²SCAN", "starting_structure": "a calculated one from the Alexandria database"}, "values": {"log_moment_slope_with_log_volume": 0.4, "hydrostatic_bulk_modulus_GPa": 218}, "ground_state": {"method": "r²SCAN", "program": "dft", "energy_above_hull_meV_per_atom": 20, "magnetic_order": "ferrimagnetic", "kind_of_order_is_decided_in_this_method": false}, "notes_on_the_results": {"notes": ["With 2% less and more volume (steps of 0.02 in ln V), and the shape and atoms relaxed, in the same magnetic order, the pressure changes by +4.57 and −4.15 GPa, which is a bulk modulus of 218 GPa. Each 1% of volume changes a by 0.37% and c by 0.27%.", "The integral of the spin density's size, which is 1.44 μB per atom, changes by −0.81% when squeezed and by +0.78% when stretched, so d ln m/d ln V is 0.40. The net moment changes by −0.021 and +0.021 μB per formula unit.", "The remaining notes are on the crystal's structure and ground state.", "The magnetic order is undecided, since the lowest states are too close to rank with confidence."]}, "run_times": {"this_property": ["r²SCAN relaxation in a fixed cell, 5 runs (8 atoms, 810 k-points, spin-polarised): from 11 s (1 step) to 16 s (3 steps) on 16 vCPUs (AMD EPYC), summing to 67 s."]}}